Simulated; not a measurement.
{"formula": "KLiPaSe3", "space_group": "P2_1/m", "property": "orbital make-up of the electronic states", "method": {"name": "r²SCAN+rVV10, with Löwdin's projections of the states", "program": "our DFT code", "known_error": "In our tests on 61 crystals, our DFT code and VASP agreed within 0.05 eV on a centre and 1 point on a share nine times in ten, but another choice of orbitals often changes a share by 10 to 60% of itself, and typically moves a centre by 0.1 eV, or by 0.3 for an early metal's d and 0.7 for a metal's p."}, "notes": ["Our DFT code projects the states on free atoms' orbitals, made orthogonal by Löwdin's method, and our own script averages over energy, so counts and shares are approximate.", "A shell's centre is the mean energy of the middle 80% of its filled states, over all its element's atoms, and its marks are the means around their 10% and 90% points. Its count includes its share of the bonds, so a formally empty shell has one too.", "Energies are from the valence-band top, and states are counted down to −12 eV, or −17 for K 3p, Pa 6d and Se 4p. A shell may have gaps between its marks, so its centre is a mean and needn't be a level. Weight in a distant band can pull a mark far out, and the centre too.", "In reality the 5f states of Pa are much changed by spin–orbit coupling and by correlation, which are left out, so their figures are only a rough guide.", "The shares of the highest filled and the lowest empty state are means over any states that are degenerate with them. Those within 0.3 eV can differ, since a flatter band nearby can outweigh that state.", "The rest of the states lies in shells that aren't named, such as most elements' outer s, or in no orbital, as between the atoms. Most metals' empty p shells aren't projected on, so their neighbours' counts and shares take in part of that weight.", "The d shell of Pa is wide enough to take in part of the neighbours' states, so its weight in the filled states can be too high.", "These states are calculated without spin–orbit coupling, which would split Se 4p.", "The remaining notes are on the crystal's structure and ground state.", "Few compounds of Pa have been made, so a missing competing phase is likelier than usual.", "A partly filled 5f shell has several states in r²SCAN, and a calculation can end in one that is up to 0.1 eV per atom above the lowest, with another gap and another ranking of the magnetic orders.", "r²SCAN puts the filled 5f levels of protactinium too high and the empty ones too low, so the real gap may be much wider than r²SCAN's.", "With spin–orbit coupling a gap in r²SCAN+rVV10 is usually too narrow, so it needn't be nearer the real one than the gap without.", "r²SCAN+rVV10 can choose the wrong magnetic order, or give one to a crystal that really has none."], "caution": "The crystal's structure or ground state is in some doubt; see the notes after the results.", "values": {"filled_shells": {"K 3p": {"electrons_per_atom": 6.0, "centre_eV": -14.56, "lower_mark_eV": -14.6, "upper_mark_eV": -14.5}, "Pa 6d": {"electrons_per_atom": 2.4, "centre_eV": null, "lower_mark_eV": null, "upper_mark_eV": -2.6}, "Pa 5f": {"electrons_per_atom": 1.8, "centre_eV": -1.03, "lower_mark_eV": -2.9, "upper_mark_eV": 0.0}, "Se 4p": {"electrons_per_atom": 4.7, "centre_eV": -2.91, "lower_mark_eV": -4.1, "upper_mark_eV": -2.0}}, "shares_within_0.3_eV_of_the_valence_band_top_percent": {"Pa 5f": 98, "Se 4p": 1, "Pa 6d": 1}, "shares_within_0.3_eV_of_the_conduction_band_bottom_percent": {"Pa 5f": 79, "Pa 6d": 13, "Se 4p": 4, "the rest": 4}, "shares_of_the_highest_filled_state_percent": {"Pa 5f": 98, "Se 4p": 1, "Pa 6d": 1}, "shares_of_the_lowest_empty_state_percent": {"Pa 5f": 80, "Pa 6d": 14, "Se 4p": 3, "the rest": 4}}, "structure": {"cell": {"a": 8.949, "b": 4.264, "c": 9.323, "beta": 104.51}, "sites": [["K", "2e", 0.2002, 0.25, 0.2506], ["Li", "2e", 0.0796, 0.25, 0.5911], ["Pa", "2e", 0.6798, 0.25, 0.1598], ["Se", "2e", 0.1185, 0.25, 0.8715], ["Se", "2e", 0.543, 0.25, 0.8385], ["Se", "2e", 0.7923, 0.25, 0.4655]], "relaxed_in": "r²SCAN+rVV10", "starting_structure": "a calculated one from the Alexandria database"}, "ground_state": {"method": "r²SCAN+rVV10", "program": "our DFT code", "energy_above_hull_meV_per_atom": 17, "magnetic_order": "antiferromagnetic"}, "notes_on_the_results": {"notes": ["Part of Pa 6d lies far down, among the s bands, which pull its lower mark down to −13.1 eV, and can pull its centre too, which comes out at −4.65 eV, so neither is given as a value.", "The highest energy at which K 3p holds most of the states is −14.46 eV, and the next band begins 0.75 eV above that.", "The remaining notes are on the crystal's structure and ground state.", "The ground state's moments on protactinium are the spins alone, without the orbital moments that spin–orbit coupling brings. The real moments on protactinium, and their order, may be quite different, or they may vanish.", "The ground state's band edges weren't searched for again with spin–orbit coupling, so its gap with that may be too wide."]}, "run_times": {"this_property": ["Our DFT code, r²SCAN+rVV10 single point with density of states (24 atoms, 4×4×4 k-mesh, 294-point k-mesh for the density of states, spin-polarised): 5.8 min on 16 vCPUs (Intel Xeon)."]}}